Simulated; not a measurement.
{"formula": "Ba2PdAmO6", "space_group": "Fm-3m", "property": "magnetic ground state among collinear orders", "method": {"name": "r²SCAN", "program": "dft", "known_error": "On compounds of Ce, Yb and the actinides in our tests, it told rightly whether a magnet has a net moment or is an antiferromagnet in 29 of 41, and gave moments to 30 of 43 that have no magnetic order."}, "notes": ["The moments are spins alone, and a site's is that within a sphere whose radius is about 0.4 of its atom's shortest bond.", "The values with spin–orbit coupling rest on a further run, with no atom moved and the spins started along c. All the others leave it out.", "The polarisation is averaged over about 0.1 eV.", "Nearly all the compounds of Am from which the hull is built are copies of like elements' compounds, so a missing competing phase is likelier than usual.", "A partly filled 5f shell has several states in r²SCAN, and a calculation can end in one that is up to 0.1 eV per atom above the lowest, with another gap and another ranking of the magnetic orders. In our tests against measurement, r²SCAN bound trivalent americium too weakly, by about 0.8 eV for each Am atom, and tetravalent by 0.4. So it can make americium divalent where it really isn't.", "The moments on americium are the spins alone, without the orbital moment. In trivalent americium, the usual kind, the orbital moment cancels the spin, so americium may really have no moment.", "The fillings of the 5f orbitals in these states weren't compared, so some of the difference between them may not be a coupling of the spins.", "Without a U, r²SCAN can turn an insulating oxide or halide with moments into a metal.", "r²SCAN can give a metal moments that are too large, or that the real one lacks, and can choose the wrong order."], "caution": "Some of these results are doubtful; see the notes after them.", "values": {"magnetic_order": "ferromagnetic", "kind_of_order_is_decided_in_this_method": true, "net_moment_μB_per_formula_unit": 5.0, "magnetisation_T": 0.4, "site_moments_μB": {"Pd": 0.17, "Am": 4.43, "O": -0.04}, "spin_polarisation_at_fermi_level_percent": 100, "whole_band_gap_of_the_insulating_spin_eV": 2.11, "with_spin_orbit": {"sizes_of_spin_moments_μB": {"Pd": 0.18, "Am": 4.2}, "net_spin_moment_μB_per_formula_unit": 4.82}, "without_it_on_the_same_k_points": {"sizes_of_spin_moments_μB": {"Pd": 0.17, "Am": 4.43}, "net_spin_moment_μB_per_formula_unit": 5.0}, "list_of_orders": [{"order": "parallel spins", "energy_meV_per_magnetic_atom": 0}, {"order": "spins opposed in 1/4 of the Am–Am pairs at 5.92 Å", "energy_meV_per_magnetic_atom": 37}, {"order": "spins opposed in 2/3 of the Am–Am pairs at 5.92 Å", "energy_meV_per_magnetic_atom": 55}, {"order": "spins opposed in half of the Am–Am pairs at 5.92 Å", "energy_meV_per_magnetic_atom": 206}]}, "structure": {"cell": {"a": 8.366}, "sites": [["Ba", "8c", 0.25, 0.25, 0.25], ["Pd", "4a", 0, 0, 0], ["Am", "4b", 0.5, 0.5, 0.5], ["O", "24e", 0.2426, 0, 0]], "relaxed_in": "r²SCAN", "starting_structure": "a guess, made by putting other elements into another crystal's structure, with its cell estimated from like compounds, by learned potentials and a fit to DFT's volumes"}, "ground_state": {"method": "r²SCAN", "program": "dft", "energy_above_hull_meV_per_atom": 3}, "notes_on_the_results": {"notes": ["By their coarse meshes of k-points, the list's energies can be several meV off.", "The pairs that O bridges at over 140° are Am–O–Pd at 4.18 Å (180°).", "This is the lowest state found from eight collinear starts. The list's distances and energies, per Am, are from rougher runs with fewer k-points, on the structure relaxed from parallel spins. With the two compared states relaxed and with the full k-points, the best other state of short period (spins opposed in 2/3 of the pairs at 5.92 Å) lies 35 meV per Am higher. An order that turns over less often, as with two layers up and two down, or unevenly, as with one spin in four, lies closer to parallel spins, at +30 meV per Am with the full k-points, but isn't counted as the best other state.", "It is a half-metal, with its gap in the minority spin. r²SCAN puts the filled 5f levels of americium too high and the empty ones too low, which can close a gap, and then makes its magnetic order and spin polarisation unreliable."]}}